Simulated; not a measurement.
{"formula": "CsGdCr2O8", "space_group": "P-3m1", "property": "electric field gradients and quadrupole couplings", "method": {"name": "r²SCAN", "program": "dft", "known_error": "In our tests on 74 crystals, none a known magnet or with a U, 83 quadrupole couplings lay typically 10% from the measured ones, but small ones can be far off, and in four salts with nearly degenerate d orbitals Fe's Mössbauer splittings were mostly 1.6 to 3 times too large."}, "notes": ["The gradients are for atoms at rest. Vzz is the tensor's principal value of largest size. A coupling is the size of eQVzz/h, for the isotope's tabulated quadrupole moment Q (Stone, IAEA, INDC(NDS)-0833, 2021). A site's number counts its element's sites in the structure's order.", "Spin–orbit coupling is left out, which can move the gradients at and beside Gd. In our tests it moved some heavy elements' by next to nothing, and Bi's in Bi₂Se₃ by over half.", "The gradient at Gd is less sure than the known error says: in our tests on three metals, Gd's was 0.4 to 1.6 times the measured one.", "The gradients are those of the magnetic state, whose order, uneven filling of the orbitals or slight distortion can give a site a gradient or an asymmetry that the structure's symmetry forbids. Where it makes a site's atoms differ, the largest is given. An NQR line leaves out the hyperfine field of that order, which would split it.", "The remaining notes are on the crystal's structure and ground state.", "The gap in r²SCAN is typically 20 to 30% too narrow, by our tests.", "r²SCAN can choose the wrong magnetic order, or give one to a crystal that really has none."], "caution": "The crystal's structure or ground state is in some doubt; see the notes after the results.", "values": {"sites": {"Cs": {"Vzz_1e21_V_per_m2": -3.27, "asymmetry": 0.0, "isotope": "133Cs", "quadrupole_coupling_size_MHz": 0.271, "highest_NQR_line_MHz": 0.058}, "Gd": {"Vzz_1e21_V_per_m2": -8.66, "asymmetry": 0.0, "isotope": "155Gd", "quadrupole_coupling_size_MHz": 266, "highest_NQR_line_MHz": 133}, "Cr": {"Vzz_1e21_V_per_m2": -0.47, "asymmetry": 0.0, "isotope": "53Cr", "quadrupole_coupling_size_MHz": 1.69, "highest_NQR_line_MHz": 0.847}, "O1": {"Vzz_1e21_V_per_m2": 2.2, "asymmetry": 0.0, "Vzz_axis": "along c (towards a neighbouring Cr)", "isotope": "17O", "quadrupole_coupling_size_MHz": 1.36, "highest_NQR_line_MHz": 0.409}, "O2": {"Vzz_1e21_V_per_m2": 3.88, "asymmetry": 0.51, "Vzz_axis": "towards a neighbouring Cr", "isotope": "17O", "quadrupole_coupling_size_MHz": 2.4, "highest_NQR_line_MHz": 0.688}}}, "structure": {"cell": {"a": 5.794, "c": 8.283}, "sites": [["Cs", "1a", 0, 0, 0], ["Gd", "1b", 0, 0, 0.5], ["Cr", "2d", "1/3", "2/3", 0.264], ["O", "2d", "1/3", "2/3", 0.0713], ["O", "6i", 0.1777, 0.8223, 0.3293]], "relaxed_in": "r²SCAN", "starting_structure": "a guess, made by putting other elements into another crystal's structure, and relaxing or resizing it with learned potentials"}, "ground_state": {"method": "r²SCAN", "program": "dft", "energy_above_hull_meV_per_atom": 0, "magnetic_order": "antiferromagnetic", "kind_of_order_is_decided_in_this_method": false}, "notes_on_the_results": {"notes": ["By Löwdin's projections, O1's p orbital along the axis of Vzz holds 1.48 electrons, and the two across it 1.56 each on average; O2's p orbital along the axis of Vzz holds 1.51 electrons, and the two across it 1.64 each on average. These counts move charge from anions to cations, so they compare only between sites with like neighbours, and to about 0.03 electron. In our tests an imbalance of under 0.2 electron followed the gradient poorly.", "The remaining notes are on the crystal's structure and ground state.", "The magnetic order is undecided, since the lowest states are too close to rank with confidence."]}, "run_times": {"this_property": ["r²SCAN single point with electric field gradients (24 atoms, 120 k-points, spin-polarised): 2.5 min on 16 vCPUs (Intel Xeon).", "r²SCAN single point (24 atoms, 120 k-points, spin-polarised): 63 s on 16 vCPUs (AMD EPYC).", "Together these used 57 vCPU-minutes."]}}